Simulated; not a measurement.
{"molecule": "ZnEtI", "what": "The cross section and rate for the ionisation of ethyliodozinc by electrons, with its polarisability, in the gas", "formula": "C2H5IZn", "ligands": {"Et": "ethyl"}, "about": "Each species is calculated as one molecule in vacuum, in its lowest form found. Molecules are chosen to fill series, and some have never been made.", "series": ["The ions of ZnIX, in the gas", "The ions of ZnEtX, in the gas", "The ions of ZnEt₂₋ₙIₙ, in the gas"], "method": {"structure": "The lowest form found of the neutral, a singlet, from starts that the learned potential OrbMol-v2 proposed. It was relaxed in ωB97X-D3(BJ), in PySCF.", "cross_section": "The binary-encounter-Bethe (BEB) model of Kim and Rudd (Phys. Rev. A 50, 3954), a formula with no fitted constant, on the binding and kinetic energies of Hartree–Fock orbitals from PySCF 2.15.1. Those are in def2-TZVP. The level with the largest share (93%) of the orbital that ωB97X-D3(BJ)'s ion lacks is moved to ωB97M-V's vertical ionisation energy, as is any that lies above that, and the others keep Hartree–Fock's energies, which are often too deep. The rates depend strongly on those levels, so they're rougher than the peak. It's the total over all the ions that a collision gives, but leaves out excitation followed by autoionisation. Orbitals of like energies are listed together. Atoms beyond Ne have that basis uncontracted, and SBKJC core potentials, after Huo and Kim (Chem. Phys. Lett. 319, 576). Ionisation from those cores is left out.", "on_G₀W₀'s_levels": "The same sum, on ωB97X-D3(BJ)'s orbitals in that basis, with their binding energies from PySCF's G₀W₀ (density-fitted, by analytic continuation), and with no level moved. Each estimates a band of the photoelectron spectrum, without spin–orbit coupling, though beyond about 20 eV a real band often breaks up into satellites. Levels that DFT puts deeper than 40 eV only keep DFT's energies, and are marked so. A level's make-up is Löwdin's, in the free atoms' orbitals.", "dipole_and_polarisability": "ωB97M-V without its VV10 term, in PySCF, with all electrons in x2c-TZVPPall and diffuse functions. The polarisability is the electronic part alone, from the dipole in small static fields."}, "checks_against_measurements": ["On 13 measured peak cross sections of main-group molecules (etchants, CO2 and halides of Si, Ga, Ge and Sn), BEB on Hartree–Fock's levels is off by a mean of 1.54 Å² (20.6%), and it misses the limits that were set beforehand (20% in values, 50% in their differences, and 85% of those with the right sign). Its mean signed error is -9.8%, and its largest is 3.71 Å². Its differences between related molecules are 38% off, and 10 of the 11 that are clearly not zero have the right sign. On those 13, BEB on G₀W₀'s levels is off by 22.7%, and misses the limits too. On 7 more (alcohols, oxides of nitrogen and C2H2), which are too few to judge, the two are off by 12.5% and 20.6%, or 16.1% and 19.5% with a rough value for SiMe4.", "The rates, and the cross sections away from the peak, aren't checked.", "On 240 measured photoelectron bands up to 20 eV, of 50 small closed-shell molecules with no metal (matched in order), G₀W₀ is off by a mean of 0.24 eV (1.6%) and at most 1.0 eV, which passes the limit of 3% that was set beforehand. On 58 measured first bands of closed shells, many with heavy atoms, G₀W₀ is off by a mean of 0.15 eV (1.3%) and at most 0.5 eV, which passes the limit of 3% that was set beforehand. Radicals' aren't checked.", "On 16 measured polarisabilities (of hydrides, halides, three metallocenes and OsO4), ωB97M-V is off by a mean of 0.31 Å³ (3.6%), which passes the limit of 6% that was set beforehand, as do its trends. It had no case like this one, so this counts as unchecked."], "doubts": ["Some of these results are doubtful; see the notes after them."], "vertical_ionisation_energy_eV": {"ωB97M-V": 9.44, "PBE0-D3(BJ)": 9.26, "r²SCAN-D4": 9.12, "B2GP-PLYP-D3(BJ)": 9.44, "CCSD(T)": 9.49}, "Hartree–Fock_orbitals_[binding_eV,kinetic_eV,electrons]": [[10.0, 14.3, 4, "moved to the ionisation energy"], [10.2, 27.0, 2], [12.1, 21.8, 2], [13.4, 28.8, 2], [13.9, 33.4, 2], [15.7, 27.4, 2], [16.3, 26.3, 2], [21.5, 208.3, 2], [22.4, 297.2, 8], [22.9, 77.0, 2], [24.1, 58.8, 2], [27.6, 36.6, 2], [106.9, 151.2, 6], [159.2, 79.2, 2], [305.3, 435.9, 4]], "BEB_cross_section_Å²": {"10 eV": 0.253, "12 eV": 1.44, "15 eV": 3.5, "20 eV": 6.69, "30 eV": 10.6, "50 eV": 13.3, "70 eV": 13.6, "100 eV": 12.9, "200 eV": 10.1, "500 eV": 6.04, "1000 eV": 3.74}, "its_peak": {"eV": 64, "Å²": 13.6}, "BEB_rate_coefficient_for_Maxwellian_electrons_m³_per_s": {"kT = 2 eV": {"value": 6.7e-16, "with_the_methods'_highest_and_lowest_ionisation_energies": [6.5e-16, 7.9e-16]}, "kT = 3 eV": {"value": 4.6e-15, "with_the_methods'_highest_and_lowest_ionisation_energies": [4.5e-15, 5.2e-15]}, "kT = 5 eV": {"value": 2.5e-14, "with_the_methods'_highest_and_lowest_ionisation_energies": [2.5e-14, 2.7e-14]}, "kT = 10 eV": {"value": 1.1e-13, "with_the_methods'_highest_and_lowest_ionisation_energies": [1.1e-13, 1.2e-13]}}, "on_G₀W₀'s_levels": {"G₀W₀_levels_[binding_eV,kinetic_eV,electrons,make-up]": [[9.7, 16.4, 4, "98% I 5p"], [9.9, 28.1, 2, "52% C 2p, 30% I 5p"], [11.8, 27.1, 2, "51% I 5p, 25% Zn 4s"], [12.8, 31.0, 2, "51% C 2p, 46% H 1s"], [13.1, 37.0, 2, "76% C 2p"], [14.8, 35.7, 2, "63% C 2p, 27% H 1s"], [15.3, 36.0, 2, "62% C 2p, 30% H 1s"], [17.4, 281.1, 6, "93% Zn 3d"], [17.6, 305.0, 4, "100% Zn 3d"], [20.4, 42.4, 2, "38% C 2s, 35% H 1s"], [20.7, 16.6, 2, "90% I 5s"], [24.2, 36.3, 2, "61% C 2s, 30% H 1s"], [91.1, 150.5, 6, "100% Zn 3p", "DFT's"], [138.4, 78.8, 2, "99% Zn 3s", "DFT's"], [279.5, 435.5, 4, "99% C 1s", "DFT's"]], "BEB_cross_section_Å²": {"10 eV": 0.142, "12 eV": 1.29, "15 eV": 3.38, "20 eV": 6.69, "30 eV": 11.1, "50 eV": 14.1, "70 eV": 14.5, "100 eV": 13.9, "200 eV": 11.0, "500 eV": 6.61, "1000 eV": 4.11}, "its_peak": {"eV": 66, "Å²": 14.5}, "BEB_rate_coefficient_for_Maxwellian_electrons_m³_per_s": {"kT = 2 eV": 6.1e-16, "kT = 3 eV": 4.4e-15, "kT = 5 eV": 2.5e-14, "kT = 10 eV": 1.2e-13}, "agreement": "Its first level, at 9.69 eV, is within 1% of ωB97M-V's vertical ionisation energy without its spin–orbit shift. Its peak is 6% above that on Hartree–Fock's levels, and its rate at kT = 3 eV is 5% below theirs."}, "in_ωB97M-V": {"dipole_moment_D": 2.31, "mean_polarisability_Å³": 13.2}, "atoms_in_ωB97X-D3(BJ)_Å": "Zn 0.000 0.000 0.000; C 1.833 0.461 -2.245; C 1.730 0.528 -0.716; H 1.103 1.115 -2.731; H 2.825 0.769 -2.591; H 1.659 -0.551 -2.620; H 1.938 1.544 -0.366; H 2.489 -0.113 -0.256; I -2.151 -0.659 0.889", "notes_on_the_results": {"doubts": ["In PBE0-D3(BJ), ZnEtI⁺ at the neutral's structure slid away from the electronic state that it started in."]}, "run_times": ["ωB97X-D3(BJ) relaxations of a neutral species, with its vibrations, and its single points in four functionals and with spin–orbit coupling, and its ions at that structure, its Hartree–Fock orbitals and its dipole in small fields, in PySCF (9 atoms): 712 s on 4 vCPUs (Intel Xeon).", "ωB97X-D3(BJ) single points of a neutral and its cation, with the neutral's Hartree–Fock orbitals and G0W0 levels, in PySCF (9 atoms): 41 s on 4 vCPUs (AMD EPYC)."]}